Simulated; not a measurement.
{"title": "Selective deposition: binding and first reactions of SiMe₂(nBu)(NMe₂) [butyl(dimethylamino)dimethylsilane] on amorphous SiO₂ with 4.1 OH per nm²", "notation": "A star marks what is bound to the surface. Me is methyl, nBu is butyl and NMe₂ is dimethylamido.", "series": [{"series": "Selective deposition: SiMe₂(nBu)(NMe₂) [butyl(dimethylamino)dimethylsilane] on each surface", "what_changes": "the surface"}, {"series": "Selective deposition: each inhibitor on amorphous SiO₂ with 4.1 OH per nm²", "what_changes": "the inhibitor"}], "method": {"slab": "The slab was cut from a glass that the learned potential PET-MAD-S 1.6 quenched from the melt, and that r²SCAN+rVV10 relaxed to zero stress. Its lower part is held, and the cut bonds there are capped with H or OH. That potential chose which silanols to condense, and annealed the top, and r²SCAN+rVV10 then chose among several forms. For this record DFT relaxed all but the 34 held atoms of the slab's 101 (Si₂₉H₁₂O₆₀), in a periodic cell of 12.05 by 12.04 Å at 91° (1.45 nm²) that is 32.5 Å high.", "dft": "Plane-wave PAW DFT, with a cutoff of 540 eV (around which the plane waves fade out), the Γ point alone, Gaussian smearing of 0.01 eV and a dipole correction. Each gas is one molecule in a box, at the same cutoff. Structures were converged on r²SCAN+rVV10's own forces, to 0.03 eV/Å unless a doubt says otherwise, by our optimiser, in which a learned potential only chooses the next point. Each energy is then a single point with a search for lower electronic states, magnetic ones included. The values in HSE06-D3(BJ), optB88-vdW, rev-vdW-DF2 and ωB97M-V are such single points on r²SCAN+rVV10's structures, and not those methods' own minima or saddles.", "search_for_poses": "Poses of the whole molecule were proposed by the learned potential PET-MAD-S 1.6.0 and another learned potential, from 240 starts and by brief heating. DFT relaxed 7 of the lowest. The bound state is the lowest that stayed whole, of those and of the reactions' own starts, and a lower one may exist.", "search_for_reactions": "The sorts of reaction were chosen by rule, from the molecule's groups and the face's sites. Each was searched with the potential PET-MAD (PET-MAD-S 1.6, learned from r²SCAN without spin), with D3(BJ) added, from many docked starts at a few sites of each kind and from the lowest poses, by climbing from half-made bonds and by driving them. A second search with a learned potential proposed further paths. DFT followed the likeliest paths of the likeliest sorts, going by their tops and by how firmly their products are held. A product is its own path's, and a lower one may lie at another site. A saddle has a negative curvature in DFT, and was followed down on both sides. No barrier was searched for between the gas, the bound state and a path's own start, unless its outcome or doubts say so. A lower path, or another reaction altogether, may exist.", "warnings": "The optimiser's points go through the program's interface for dynamics, which can warn of a trajectory's energy whenever the search jumps to an unrelated structure. A real change of electronic state at a given structure shows against its single point, and is then listed as a doubt.", "states": "All of these are r²SCAN+rVV10's, unless a key names another method. An atom's number is its place in the cell, and a bonded neighbour is any atom within about 1.3 times the sum of the covalent radii, which at a saddle can be a mere contact. Energies count from the surface before the step, with any arriving gas far away. An imaginary wavenumber is from DFT's curvature along a direction that the optimiser's model gave, so its size is a lower limit. A slab's gap and edges are those of the whole thin slab at its k-points, surface states and underside included, so they aren't the material's own. Where a molecule has no bound empty level, its LUMO is a state of its box. The dipole is the whole cell's, and is positive where its positive end is on top. Lists of vibrations hold the other atoms still, and so can give a smaller imaginary one. Positions are those of the molecule and the atoms that hold it, with the vacuum along +z."}, "known_errors": ["This method's transition states missed our check against measurements: r²SCAN+rVV10 put 18 of 19, mostly of small molecules on silicon and metals, lower against the gas than experiments do, and was off by 0.38 eV on average (76% of their mean size, or 3.7 decades in a rate at 250 °C), and rev-vdW-DF2 by 0.30 eV (59%). A second check judged r²SCAN+rVV10's mean errors by pass marks that we fixed beforehand. Its measurements are mostly of small molecules, and its desorptions mostly of weakly bound ones, near 200 K. The 55 free-energy barriers to desorption from metals were 22% off, mostly too high, which passes, but is no better than guessing one value for all (rev-vdW-DF2 was 30% off, mostly too low, and misses). Without Au and Ag r²SCAN+rVV10's error is 32%, which would miss. The 31 on bare oxides and graphite were 18% off, which passes (rev-vdW-DF2 was 29% off, and misses). The 20 prefactors of desorption were 1.5 decades off, mostly too high, which only just passes, but is no better than guessing one value for all. The 16 free-energy barriers to a first reaction on metals were 26% off, mostly too low, which misses (rev-vdW-DF2 was 26% off, mostly too low, and misses). The 14 free-energy barriers to a layer's decomposition on metals were 51% off, mostly too high, which misses, and is no better than guessing one value for all (rev-vdW-DF2 was 50% off, and misses). The worst was four times too high, in a perfect layer that left its fragments no free site, and 3 more layers gave no value. The 10 chances that a precursor reacts at a collision were 4.2 decades off, too high in 8, which misses, and is no better than guessing one value for all (rev-vdW-DF2 was 4.0 decades off, too high in 8, and misses). About half of those references are our estimates from the dose that saturates a face, whereas the calculation is for its best site. The 12 chances that H₂ or CH₄ reacts at a collision with a metal were 1.6 decades off, too high in 12, which passes (rev-vdW-DF2 was 1.0 decades off, too high in 10, and passes). The 43 full layers' densities were 27% off, which misses. On metals the outcome was right for 42 of 43 molecules that react on heating, and 18 of 27 that leave whole, which misses. Another 5 of its slowest cases hadn't ended. No rate was checked for a precursor of Mo, Ru or Hf, on a native oxide, or for any precursor on a layer.", "In r²SCAN+rVV10, 39 bound states moved by 0.02 eV on average (1% of the binding), and by 0.2 eV at most. The tops of 34 fastest reactions moved by 0.11 eV (11% of the barrier): four were lower by 0.1 to 0.5 eV, and three were higher, the worst by 0.8 and 1.2 eV. Once a slower reaction's top fell by 0.5 eV, which made it the fastest. Both searches share their potentials and their rules for sites, so they can miss the same path.", "Outside the rates, energies are electronic ones, extrapolated to no smearing, with no zero-point, thermal or entropy terms and no spin–orbit coupling. They hold for this slab and coverage, and the slab's size wasn't varied for this case.", "The face is one ideal slab, without steps, defects or impurities other than any that its description names, and it carries one such molecule in each cell.", "These are calculated steps on ideal slabs, and no forecast of whether or where a film grows, even where the methods agree. A rule that we built on such steps called 22 of 50 published cases of selective deposition rightly (44%), where always saying “no selectivity” gets 25.", "The SiO₂ slab isn't in its lowest form. The values here count from the slab as it was prepared, unless they say otherwise."], "doubts": ["This is one patch of 1.5 nm² of one glass, whose sites differ from each other and from other patches'. It has strained small rings, and hollows about 5 Å deep."], "binding": {"value": {"quantity": "adsorption energy, which is negative where it binds. With its sign turned it's the barrier to desorption, if none lies in the way of adsorption", "eV": {"r²SCAN+rVV10": -1.21, "HSE06-D3(BJ)": -1.28, "optB88-vdW": -1.47, "rev-vdW-DF2": -1.17, "ωB97M-V": -1.17}, "agreement": "The slab's 5 methods with dispersion agree on the sign, and span 0.30 eV, or 25% of r²SCAN+rVV10's value."}, "relaxed_poses_above_the_lowest_in_r²SCAN+rVV10_eV": "0.00 (it reacted), 0.31, 0.37, 0.37, 0.66, 0.66, 0.69. These are the relaxations' own energies, before any search for a lower magnetic state.", "held_by": "1 hydrogen bond between its N and the face's H", "shortest_distances_Å": {"its N to the face's H": 1.46}, "its_most_stretched_bond": "Si–N, by 4%", "states": {"the surface alone": {"bonded_neighbours_Å": {"O100": "H101 0.96, Si79 1.63", "H101": "O100 0.96"}, "bader_charges_e": {"O100": -1.44, "H101": 0.62}, "gap_eV": {"r²SCAN+rVV10": 6.22, "HSE06-D3(BJ)": 7.34}, "band_edges_from_the_vacuum_eV": {"r²SCAN+rVV10": {"highest_filled": -8.15, "lowest_empty": -1.93}, "HSE06-D3(BJ)": {"highest_filled": -9.09, "lowest_empty": -1.75}}, "dipole_e_Å": -0.49}, "the free molecule": {"bonded_neighbours_Å": {"Si102": "N125 1.73, C107 1.87, C114 1.88, C103 1.88", "N125": "C126 1.45, C124 1.45, Si102 1.73"}, "bader_charges_e": {"Si102": 3.01, "N125": -1.51}, "homo_lumo_gap_eV": {"r²SCAN+rVV10": 4.76, "HSE06-D3(BJ)": 5.12}}, "the bound molecule": {"bonded_neighbours_Å": {"O100": "H101 1.09, Si79 1.60", "H101": "O100 1.09", "Si102": "N125 1.80, C103 1.86, C107 1.87, C114 1.87", "N125": "C124 1.47, C126 1.47, Si102 1.80"}, "bader_charges_e": {"O100": -1.53, "H101": 0.61, "Si102": 2.98, "N125": -1.44, "sum over the atoms from the gas": 0.16}, "gap_eV": {"r²SCAN+rVV10": 4.92, "HSE06-D3(BJ)": 5.81}, "dipole_e_Å": -0.04}}, "vibrations": {"method": "r²SCAN+rVV10, harmonic, with imaginary wavenumbers written as negative", "moving_atoms": "C8H22NSi", "zero_point_energy_less_the_reactants_eV": 0.03, "wavenumbers_per_cm": [3122, 3113, 3108, 3105, 3103, 3100, 3092, 3083, 3054, 3053, 3049, 3041, 3022, 3021, 3016, 3013, 3007, 2999, 2987, 2985, 2983, 1591, 1507, 1501, 1498, 1494, 1493, 1488, 1478, 1469, 1453, 1451, 1441, 1440, 1434, 1429, 1415, 1393, 1379, 1372, 1334, 1314, 1300, 1288, 1280, 1273, 1242, 1222, 1212, 1163, 1145, 1104, 1100, 1066, 1065, 1039, 1013, 942, 898, 881, 858, 822, 793, 761, 748, 729, 690, 663, 653, 568, 428, 404, 373, 356, 274, 258, 253, 241, 236, 226, 210, 192, 171, 167, 161, 154, 143, 110, 105, 99, 68, 60, 56, 48, 35, 25]}, "positions_Å": "Si79 11.25 6.55 14.87; O100 11.19 5.28 15.85; H101 11.98 4.91 16.50; Si102 14.45 3.91 16.87; C103 14.07 2.72 15.49; H104 14.95 2.60 14.85; H105 13.80 1.72 15.86; H106 13.25 3.07 14.87; C107 15.48 3.08 18.18; H108 15.03 2.16 18.54; H109 15.67 3.73 19.04; H110 16.46 2.82 17.76; C111 17.29 8.43 17.83; C112 16.33 7.70 16.90; C113 16.15 6.23 17.26; C114 15.24 5.49 16.27; H115 18.28 7.97 17.79; H116 16.94 8.39 18.86; H117 17.39 9.48 17.54; H118 16.69 7.76 15.87; H119 15.36 8.19 16.92; H120 15.75 6.17 18.28; H121 17.12 5.73 17.30; H122 14.42 6.16 15.98; H123 15.78 5.30 15.34; C124 12.89 5.52 18.50; N125 12.86 4.40 17.55; C126 12.06 3.29 18.10; H127 13.41 6.37 18.06; H128 13.39 5.25 19.44; H129 11.87 5.83 18.73; H130 12.00 2.49 17.36; H131 11.04 3.64 18.30; H132 12.48 2.91 19.03"}, "reactions": [{"sort": "exchange of its NMe₂ with the face's O–H", "equation": "O–H* + SiMe₂(nBu)(NMe₂) → O–SiMe₂(nBu)* + HNMe₂", "reacting_bonds": {"where_the_path's_search_began": "at an OH bonded to one Si, whose proton is passed on by an OH bonded to one Si", "bonds_to_form": ["H97–N125", "Si102–O98", "H99–O96"], "bonds_to_break": ["O96–H97", "O98–H99"], "bonds_free_to_break_or_stay": ["Si102–N125"]}, "outcome": "One saddle was found on the path. At the path's start a proton had already moved. Driven back in DFT, that met no clear barrier. The energy with all the products on the surface is that of intermediate 1, which lies below the path's end.", "values": [{"quantity": "barrier, from the bound molecule to the highest saddle", "eV": {"r²SCAN+rVV10": 0.55, "HSE06-D3(BJ)": 0.63, "optB88-vdW": 0.61, "rev-vdW-DF2": 0.6, "ωB97M-V": 0.49}, "agreement": "The slab's 5 methods with dispersion span 0.14 eV, or 25% of r²SCAN+rVV10's value."}, {"quantity": "energy of the highest saddle, from the reactants apart", "eV": {"r²SCAN+rVV10": -0.66, "HSE06-D3(BJ)": -0.65, "optB88-vdW": -0.87, "rev-vdW-DF2": -0.57, "ωB97M-V": -0.68}, "agreement": "The slab's 5 methods with dispersion agree on the sign, and span 0.30 eV, or 45% of r²SCAN+rVV10's value."}, {"quantity": "reaction energy with all the products on the surface, from the reactants apart", "eV": {"r²SCAN+rVV10": -1.53, "HSE06-D3(BJ)": -1.62, "optB88-vdW": -1.73, "rev-vdW-DF2": -1.41, "ωB97M-V": -1.57}, "agreement": "The slab's 5 methods with dispersion agree on the sign, and span 0.32 eV, or 21% of r²SCAN+rVV10's value."}, {"quantity": "reaction energy with the by-product in the gas, from the reactants apart", "eV": {"r²SCAN+rVV10": -1.2, "HSE06-D3(BJ)": -1.29, "optB88-vdW": -1.33, "rev-vdW-DF2": -1.11, "ωB97M-V": -1.23}, "agreement": "The slab's 5 methods with dispersion agree on the sign, and span 0.22 eV, or 18% of r²SCAN+rVV10's value."}, {"quantity": "desorption energy of the by-product, which includes the surface's relaxation afterwards, with no barrier searched for", "eV": {"r²SCAN+rVV10": 0.33, "HSE06-D3(BJ)": 0.33, "optB88-vdW": 0.4, "rev-vdW-DF2": 0.29, "ωB97M-V": 0.34}, "agreement": "The slab's 5 methods with dispersion agree on the sign, and span 0.11 eV, or 33% of r²SCAN+rVV10's value."}], "notes": ["Where two minima follow each other on the path, the saddle between them wasn't located. They can differ in conformation or in bonding."], "states": [{"state": "the path's start", "is": "a minimum", "energy_eV": -1.26, "lengths_Å": {"H97–N125": 1.09, "Si102–O98": 3.43, "H99–O96": 1.48, "O96–H97": 1.52, "O98–H99": 1.02, "Si102–N125": 1.86}, "bonded_neighbours_Å": {"O96": "Si72 1.59", "H97": "N125 1.09", "O98": "H99 1.02, Si74 1.60", "H99": "O98 1.02", "Si102": "C107 1.86, C114 1.86, C103 1.87, N125 1.86", "N125": "H97 1.09, C126 1.48, C124 1.49, Si102 1.86"}, "bader_charges_e": {"O96": -1.55, "H97": 0.53, "O98": -1.53, "H99": 0.66, "Si102": 2.96, "N125": -1.39, "sum over the atoms from the gas": 0.34}, "gap_eV": {"r²SCAN+rVV10": 5.93, "HSE06-D3(BJ)": 6.76}, "dipole_e_Å": 0.6}, {"state": "the saddle", "is": "a saddle", "energy_eV": -0.66, "lengths_Å": {"H97–N125": 1.02, "Si102–O98": 1.86, "H99–O96": 0.99, "O96–H97": 2.69, "O98–H99": 1.63, "Si102–N125": 2.12}, "angles_deg": {"O96–H97–N125": 116, "Si102–N125–H97": 103, "H99–O98–Si102": 113, "N125–Si102–O98": 77, "H97–O96–H99": 60, "O98–H99–O96": 159}, "imaginary_wavenumber_per_cm": 47, "bonded_neighbours_Å": {"O96": "H99 0.99, Si72 1.61", "H97": "N125 1.02", "O98": "Si74 1.59, Si102 1.86", "H99": "O96 0.99", "Si102": "O98 1.86, C107 1.88, C103 1.92, C114 1.92, N125 2.12", "N125": "H97 1.02, C126 1.48, C124 1.48, Si102 2.12"}, "bader_charges_e": {"O96": -1.51, "H97": 0.4, "O98": -1.65, "H99": 0.66, "Si102": 2.98, "N125": -1.18}, "gap_eV": {"r²SCAN+rVV10": 4.36, "HSE06-D3(BJ)": 5.19}, "dipole_e_Å": -0.1}, {"state": "intermediate 1", "is": "a minimum", "energy_eV": -1.53, "lengths_Å": {"H97–N125": 1.01, "Si102–O98": 1.69, "H99–O96": 0.98, "O96–H97": 4.86, "O98–H99": 1.66, "Si102–N125": 3.91}, "bonded_neighbours_Å": {"O96": "H99 0.98, Si72 1.61", "H97": "N125 1.01", "O98": "Si74 1.60, Si102 1.69", "H99": "O96 0.98", "Si102": "O98 1.69, C103 1.85, C107 1.85, C114 1.86", "N125": "H97 1.01, C124 1.45, C126 1.45"}, "bader_charges_e": {"O96": -1.5, "H97": 0.37, "O98": -1.67, "H99": 0.66, "Si102": 3.03, "N125": -1.04}, "gap_eV": {"r²SCAN+rVV10": 3.73, "HSE06-D3(BJ)": 4.72}, "dipole_e_Å": -0.29}, {"state": "the path's end", "is": "a minimum", "energy_eV": -1.29, "lengths_Å": {"H97–N125": 1.01, "Si102–O98": 1.69, "H99–O96": 0.98, "O96–H97": 5.67, "O98–H99": 1.68, "Si102–N125": 5.02}, "bonded_neighbours_Å": {"O96": "H99 0.98, Si72 1.61", "H97": "N125 1.01", "O98": "Si74 1.60, Si102 1.69", "H99": "O96 0.98", "Si102": "O98 1.69, C103 1.85, C107 1.86, C114 1.86", "N125": "H97 1.01, C126 1.45, C124 1.45"}, "bader_charges_e": {"O96": -1.5, "H97": 0.34, "O98": -1.67, "H99": 0.66, "Si102": 3.03, "N125": -1.03}, "gap_eV": {"r²SCAN+rVV10": 3.84, "HSE06-D3(BJ)": 4.85}, "dipole_e_Å": -0.16}, {"state": "the surface after the step", "is": "a minimum", "lengths_Å": {"Si102–O98": 1.69, "H99–O96": 0.98, "O98–H99": 1.68}, "bonded_neighbours_Å": {"O96": "H99 0.98, Si72 1.61", "O98": "Si74 1.61, Si102 1.69", "H99": "O96 0.98", "Si102": "O98 1.69, C103 1.86, C107 1.86, C114 1.86"}, "bader_charges_e": {"O96": -1.5, "O98": -1.67, "H99": 0.66, "Si102": 3.03}, "gap_eV": {"r²SCAN+rVV10": 5.41, "HSE06-D3(BJ)": 6.27}, "band_edges_from_the_vacuum_eV": {"r²SCAN+rVV10": {"highest_filled": -7.0, "lowest_empty": -1.6}, "HSE06-D3(BJ)": {"highest_filled": -7.64, "lowest_empty": -1.37}}, "dipole_e_Å": -0.25}, {"state": "the leaving gas", "is": "a molecule of C₂H₇N", "lengths_Å": {"H97–N125": 1.01}, "bonded_neighbours_Å": {"H97": "N125 1.01", "N125": "H97 1.01, C124 1.45, C126 1.45"}, "bader_charges_e": {"H97": 0.34, "N125": -1.03}, "homo_lumo_gap_eV": {"r²SCAN+rVV10": 5.15, "HSE06-D3(BJ)": 5.6}}, {"state": "the products together on the surface", "bonded_neighbours_Å": {"O96": "H99 0.98, Si72 1.61", "H97": "N125 1.01", "O98": "Si74 1.60, Si102 1.69", "H99": "O96 0.98", "Si102": "O98 1.69, C103 1.85, C107 1.85, C114 1.86", "N125": "H97 1.01, C124 1.45, C126 1.45"}, "bader_charges_e": {"O96": -1.5, "H97": 0.37, "O98": -1.67, "H99": 0.66, "Si102": 3.03, "N125": -1.04}, "gap_eV": {"r²SCAN+rVV10": 3.74, "HSE06-D3(BJ)": 4.72}, "dipole_e_Å": -0.29}], "vibrations_at_its_top": {"method": "r²SCAN+rVV10, harmonic, with imaginary wavenumbers written as negative", "moving_atoms": "C8H23NO2Si", "zero_point_energy_less_the_reactants_eV": 0.14, "wavenumbers_per_cm": [3478, 3185, 3159, 3153, 3118, 3117, 3106, 3099, 3088, 3084, 3070, 3061, 3049, 3034, 3034, 3032, 3023, 3022, 3002, 2998, 2996, 2976, 2973, 1509, 1504, 1498, 1497, 1493, 1485, 1484, 1474, 1469, 1462, 1460, 1457, 1455, 1448, 1446, 1431, 1393, 1369, 1341, 1316, 1302, 1283, 1281, 1258, 1236, 1233, 1207, 1131, 1096, 1071, 1065, 1057, 1046, 1028, 1006, 992, 935, 903, 900, 895, 845, 818, 805, 785, 776, 765, 748, 716, 692, 644, 613, 476, 449, 431, 406, 398, 360, 332, 318, 305, 292, 275, 264, 254, 248, 242, 233, 217, 198, 183, 150, 147, 124, 121, 90, 86, 73, 62, 44, 42, 22, -58]}, "positions_Å": {"the saddle": "Si72 8.26 6.36 14.70; Si74 7.37 1.85 14.86; O96 8.53 5.00 15.53; H97 9.20 2.91 17.08; O98 7.33 2.80 16.13; H99 7.89 4.25 15.66; Si102 6.81 2.77 17.92; C103 6.74 3.35 19.75; H104 5.74 3.05 20.09; H105 7.46 2.91 20.44; H106 6.78 4.44 19.86; C107 6.56 0.92 18.07; H108 6.65 0.58 19.10; H109 7.26 0.33 17.47; H110 5.56 0.64 17.72; C111 1.83 2.77 15.78; C112 2.98 3.68 16.19; C113 4.15 2.90 16.79; C114 5.26 3.78 17.37; H115 1.45 2.25 16.68; H116 2.16 2.02 15.07; H117 1.00 3.33 15.34; H118 2.62 4.43 16.91; H119 3.33 4.24 15.31; H120 4.54 2.22 16.03; H121 3.75 2.25 17.59; H122 5.56 4.52 16.62; H123 4.86 4.35 18.22; C124 9.38 4.25 18.59; N125 8.91 2.96 18.05; C126 9.55 1.83 18.75; H127 8.88 5.07 18.08; H128 10.46 4.35 18.44; H129 9.16 4.30 19.65; H130 9.36 0.91 18.21; H131 9.15 1.76 19.76; H132 10.63 1.99 18.80", "the surface after the step": "Si72 8.28 6.38 14.70; Si74 7.41 1.82 14.85; O96 8.58 5.03 15.53; O98 7.34 2.79 16.12; H99 7.96 4.28 15.66; Si102 6.64 2.94 17.65; C103 7.85 3.91 18.67; H104 7.48 4.04 19.69; H105 8.81 3.40 18.72; H106 8.02 4.90 18.24; C107 6.37 1.23 18.32; H108 5.93 1.27 19.32; H109 7.31 0.69 18.40; H110 5.70 0.65 17.69; C111 1.64 2.89 15.75; C112 2.72 3.82 16.29; C113 3.98 3.05 16.64; C114 5.05 3.87 17.37; H115 1.42 2.13 16.51; H116 1.99 2.36 14.85; H117 0.73 3.44 15.50; H118 2.34 4.33 17.18; H119 2.95 4.60 15.56; H120 4.40 2.62 15.72; H121 3.71 2.18 17.26; H122 5.28 4.78 16.81; H123 4.65 4.22 18.34"}}, {"sort": "a reaction in which the face's O–H bond parts", "equation": "SiMe₂(nBu)(NMe₂) → SiC₈H₂₁N(H)*, with what it took from the face in brackets", "reacting_bonds": {"where_the_path's_search_began": "as in a pose that reacted while it was relaxed", "bonds_to_form": ["N125–H99"], "bonds_to_break": ["O98–H99"]}, "outcome": "One saddle was found on the path.", "doubts": ["Some of these results are doubtful; see the notes after them."], "values": [{"quantity": "barrier, from the bound molecule to the highest saddle", "eV": {"r²SCAN+rVV10": 0.38, "HSE06-D3(BJ)": 0.36, "optB88-vdW": 0.37, "rev-vdW-DF2": 0.46, "ωB97M-V": 0.24}, "agreement": "The slab's 5 methods with dispersion span 0.22 eV, or 58% of r²SCAN+rVV10's value."}, {"quantity": "energy of the highest saddle, from the reactants apart", "eV": {"r²SCAN+rVV10": -0.83, "HSE06-D3(BJ)": -0.93, "optB88-vdW": -1.11, "rev-vdW-DF2": -0.71, "ωB97M-V": -0.93}, "agreement": "The slab's 5 methods with dispersion agree on the sign, and span 0.40 eV, or 48% of r²SCAN+rVV10's value."}, {"quantity": "reaction energy with all the products on the surface, from the reactants apart", "eV": {"r²SCAN+rVV10": -1.52, "HSE06-D3(BJ)": -1.61, "optB88-vdW": -1.85, "rev-vdW-DF2": -1.49, "ωB97M-V": -1.5}, "agreement": "The slab's 5 methods with dispersion agree on the sign, and span 0.36 eV, or 24% of r²SCAN+rVV10's value."}], "states": [{"state": "the saddle", "is": "a saddle", "energy_eV": -0.83, "lengths_Å": {"N125–H99": 2.51, "O98–H99": 0.97}, "angles_deg": {"O98–H99–N125": 121}, "imaginary_wavenumber_per_cm": 140, "bonded_neighbours_Å": {"O98": "H99 0.97, Si74 1.59", "H99": "O98 0.97", "N125": "C124 1.45, C126 1.45, Si102 1.73"}, "bader_charges_e": {"O98": -1.49, "H99": 0.66, "N125": -1.52, "sum over the atoms from the gas": 0.05}, "gap_eV": {"r²SCAN+rVV10": 3.27, "HSE06-D3(BJ)": 4.18}, "dipole_e_Å": -0.42}, {"state": "the path's end", "is": "a minimum", "energy_eV": -1.52, "lengths_Å": {"N125–H99": 1.09, "O98–H99": 1.49}, "bonded_neighbours_Å": {"O98": "Si74 1.57", "H99": "N125 1.09", "N125": "H99 1.09, C124 1.48, C126 1.48, Si102 1.86"}, "bader_charges_e": {"O98": -1.55, "H99": 0.54, "N125": -1.39, "sum over the atoms from the gas": 0.34}, "gap_eV": {"r²SCAN+rVV10": 5.69, "HSE06-D3(BJ)": 6.76}, "dipole_e_Å": 0.16}], "notes_on_the_results": {"doubts": ["At the saddle none of the step's own bonds is clearly forming or breaking: each is either well beyond a bond's length or little changed by the unstable mode, in which H99 moves most. So it's either a very loose saddle or that of another motion on the way, such as a group's turning. Values that rest on it are this path's, and a better path may lie lower."]}}], "rates": {"about": "Rates are by transition-state theory, from each named method's energies on r²SCAN+rVV10's structures, with a value for each temperature. The spread is the range of the methods' logarithms. rev-vdW-DF2 and optB88-vdW are close kin, so their agreement shows little. Gases are ideal, with their translation, rigid rotation, symmetry number and spin. Calculated vibrations are r²SCAN+rVV10's harmonic ones, of the whole molecule and of the surface's light atoms that it engages. A small imaginary one counts as real, and any under 50 cm⁻¹ is raised to that. Every site is taken to cover 0.2 nm², to match the calculated one, to ignore its neighbours and to trap each molecule that strikes it while it's empty. Desorption follows from that by detailed balance. “At once” marks a constant over kT/h, about 10¹³ s⁻¹, where this theory fails and no spread is given. A reaction's rate is how fast an unreacted site is converted for good, if that were its only reaction. A product can fall back until its by-product leaves, or until a further step uses it up, which is assumed to take a second. Only the time that a site spends unreacted is counted, so a rate can exceed that step's. The rate includes the wait for a molecule, so it can't exceed the collisions, and methods that all reach that limit may still differ on the barrier. Tunnelling, other conformers and a weakly bound molecule's free gliding are left out, so the spread isn't the whole error. These are single steps on an ideal face, and not rates of growth.", "celsius": [150, 250, 350, 450], "gas_pressure_Pa": 10, "log10_collisions_with_a_site_per_second": [4.3, 4.3, 4.2, 4.2], "the_whole_molecule": {"vibrations": "calculated", "entropy_of_adsorption_J_per_mol_K_at_250_C_and_1_bar": -222, "desorption": {"log10_prefactor_per_second_at_250_C": 19.7, "arrhenius_activation_energy_eV_at_250_C": {"r²SCAN+rVV10": 1.15, "rev-vdW-DF2": 1.1, "optB88-vdW": 1.41, "HSE06-D3(BJ)": 1.22, "ωB97M-V": 1.11}, "log10_rate_constant_per_second": {"r²SCAN+rVV10": [6.0, 8.6, 10.4, 11.6], "rev-vdW-DF2": [6.5, 9.0, 10.7, 11.9], "optB88-vdW": [2.8, 6.1, 8.2, 9.8], "HSE06-D3(BJ)": [5.1, 7.9, 9.8, 11.1], "ωB97M-V": [6.4, 9.0, 10.7, 11.9], "spread": [3.7, 2.9, 2.5, 2.1]}}, "log10_share_of_sites_taken_if_it_did_not_react": {"r²SCAN+rVV10": [-1.7, -4.3, -6.1, -7.4], "rev-vdW-DF2": [-2.2, -4.8, -6.5, -7.7], "optB88-vdW": [0.0, -1.8, -4.0, -5.6], "HSE06-D3(BJ)": [-0.8, -3.6, -5.5, -6.9], "ωB97M-V": [-2.1, -4.7, -6.4, -7.7], "spread": [2.2, 3.0, 2.5, 2.1]}}, "reactions": [{"equation": "O–H* + SiMe₂(nBu)(NMe₂) → O–SiMe₂(nBu)* + HNMe₂", "vibrations": "calculated", "over_its_transition_state_from_the_bound_molecule": {"log10_prefactor_per_second_at_250_C": 11.9, "arrhenius_activation_energy_eV_at_250_C": {"r²SCAN+rVV10": 0.65, "rev-vdW-DF2": 0.71, "optB88-vdW": 0.71, "HSE06-D3(BJ)": 0.74, "ωB97M-V": 0.6}, "log10_rate_constant_per_second": {"r²SCAN+rVV10": [4.1, 5.5, 6.6, 7.3], "rev-vdW-DF2": [3.4, 5.0, 6.1, 6.9], "optB88-vdW": [3.4, 5.0, 6.1, 6.9], "HSE06-D3(BJ)": [3.1, 4.7, 5.9, 6.7], "ωB97M-V": [4.7, 6.1, 7.0, 7.7], "spread": [1.6, 1.4, 1.1, 1.0]}}, "log10_reverse_rate_constant_per_second": {"r²SCAN+rVV10": [-1.1, 0.9, 2.3, 3.3], "rev-vdW-DF2": [-0.8, 1.2, 2.5, 3.5], "optB88-vdW": [-1.1, 1.0, 2.3, 3.3], "HSE06-D3(BJ)": [-2.3, -0.1, 1.5, 2.6], "ωB97M-V": [-1.4, 0.7, 2.1, 3.1], "spread": [1.5, 1.3, 1.0, 0.9]}, "desorption_of_its_by_product": {"log10_rate_constant_per_second": {"r²SCAN+rVV10": ["at once", "at once", "at once", "at once"], "rev-vdW-DF2": ["at once", "at once", "at once", "at once"], "optB88-vdW": [12.2, 12.8, "at once", "at once"], "HSE06-D3(BJ)": ["at once", "at once", "at once", "at once"], "ωB97M-V": [12.9, "at once", "at once", "at once"]}}, "log10_chance_that_a_colliding_molecule_reacts_before_it_leaves": {"r²SCAN+rVV10": [-1.9, -3.1, -3.8, -4.3], "rev-vdW-DF2": [-3.1, -4.0, -4.6, -5.0], "optB88-vdW": [-0.1, -1.1, -2.1, -2.9], "HSE06-D3(BJ)": [-2.0, -3.1, -3.9, -4.4], "ωB97M-V": [-1.7, -2.9, -3.7, -4.2], "spread": [3.0, 2.9, 2.5, 2.1]}, "log10_rate_per_site_per_second_if_it_were_the_only_reaction": {"r²SCAN+rVV10": [2.4, 1.2, 0.4, -0.1], "rev-vdW-DF2": [1.2, 0.3, -0.4, -0.8], "optB88-vdW": [3.3, 3.2, 2.1, 1.3], "HSE06-D3(BJ)": [2.2, 1.1, 0.4, -0.2], "ωB97M-V": [2.6, 1.4, 0.6, 0.0], "spread": [2.1, 2.9, 2.5, 2.1]}}, {"equation": "SiMe₂(nBu)(NMe₂) → SiC₈H₂₁N(H)*, with what it took from the face in brackets", "note": "By r²SCAN+rVV10 at 150 °C its product mostly falls back, so its rate rests on the assumed further step, and would be higher if that is quicker.", "vibrations": "calculated", "over_its_transition_state_from_the_bound_molecule": {"log10_prefactor_per_second_at_250_C": 13.3, "log10_rate_constant_per_second": {"r²SCAN+rVV10": [8.1, 9.1, 9.8, 10.3], "rev-vdW-DF2": [7.2, 8.4, 9.2, 9.8], "optB88-vdW": [8.3, 9.2, 9.9, 10.4], "HSE06-D3(BJ)": [8.4, 9.4, 10.0, 10.5], "ωB97M-V": [9.8, 10.4, 10.9, 11.3], "spread": [2.6, 2.0, 1.7, 1.5]}}, "log10_rate_per_site_per_second_if_it_were_the_only_reaction": {"r²SCAN+rVV10": [0.2, -2.9, -5.1, -6.6], "rev-vdW-DF2": [-0.1, -3.2, -5.3, -6.8], "optB88-vdW": [2.7, 0.3, -2.4, -4.3], "HSE06-D3(BJ)": [1.3, -2.0, -4.3, -5.9], "ωB97M-V": [0.1, -3.1, -5.2, -6.7], "spread": [2.8, 3.5, 2.9, 2.5]}}]}, "run_times": ["placing of the adsorbate's starts, by geometry alone: 7 s on 4 vCPUs (AMD EPYC).", "relaxations with a learned potential, and not DFT, 2 runs (132 atoms): 2 to 56 s each on one shared H100.", "anneals by molecular dynamics, and relaxations with a learned potential, and not DFT, 3 runs (122 to 132 atoms): 20 to 72 s each on one shared H100.", "search for poses with the learned potential PET-MAD-S 1.6.0 and D3 (132 atoms): 1,789 s on 16 vCPUs (AMD EPYC).", "r²SCAN+rVV10 relaxation, with the learned potential PET-MAD choosing the steps, 15 runs (101 to 132 atoms): 36 to 343 s each on 16 vCPUs (AMD EPYC, Intel Xeon).", "r²SCAN+rVV10 single point, with a search for lower electronic states, 16 runs (101 to 132 atoms): 47 to 220 s each on 16 vCPUs (AMD EPYC, Intel Xeon).", "r²SCAN+rVV10 relaxation of a molecule in the DFT code, with the learned potential PET-MAD choosing the steps (31 atoms): 46 s on 16 vCPUs (AMD EPYC).", "r²SCAN+rVV10 single point of a molecule in the DFT code, with a search for lower electronic states (31 atoms): 41 s on 16 vCPUs (AMD EPYC).", "search for the step's paths with the learned potential PET-MAD and D3(BJ) (132 atoms): 5,357 s on 16 vCPUs (AMD EPYC).", "first guesses at the step's saddles with the learned potential PET-MAD and D3(BJ) (132 atoms): 508 s on 16 vCPUs (Intel Xeon).", "searches for saddles and their ends with a learned potential, and not DFT, 3 runs (132 atoms): 22 to 272 s each on one shared H100.", "turning groups about their bonds, with no energies: 3 s on 4 vCPUs (AMD EPYC).", "checks of the proposed structures with the learned potential PET-MAD and D3(BJ) (132 atoms): 293 s on 8 vCPUs (AMD EPYC).", "r²SCAN+rVV10 search for saddles and their ends in the DFT code, with the learned potential PET-MAD choosing the steps, 2 runs (132 atoms): 1,828 to 2,491 s each on 32 vCPUs (AMD EPYC, Intel Xeon).", "r²SCAN+rVV10 relaxation of a molecule in the DFT code, with the learned potential PET-MAD choosing the steps (10 atoms): 27 s on 8 vCPUs (AMD EPYC).", "r²SCAN+rVV10 single point of a molecule in the DFT code, with a search for lower electronic states (10 atoms): 73 s on 8 vCPUs (Intel Xeon).", "rev-vdW-DF2 single point of a molecule in the DFT code, with a search for lower electronic states (31 atoms): 22 s on 16 vCPUs (AMD EPYC).", "optB88-vdW single point of a molecule in the DFT code, with a search for lower electronic states (31 atoms): 18 s on 16 vCPUs (AMD EPYC).", "HSE06-D3(BJ) single point of a molecule in the DFT code, with a search for lower electronic states (31 atoms): 12 s on one H100.", "ωB97M-V single point of a molecule in the DFT code, with a search for lower electronic states (31 atoms): 17 s on one H100.", "rev-vdW-DF2 single point of a molecule in the DFT code, with a search for lower electronic states (10 atoms): 47 s on 8 vCPUs (Intel Xeon).", "optB88-vdW single point of a molecule in the DFT code, with a search for lower electronic states (10 atoms): 46 s on 8 vCPUs (Intel Xeon).", "HSE06-D3(BJ) single point of a molecule in the DFT code, with a search for lower electronic states (10 atoms): 56 s on 8 vCPUs (Intel Xeon).", "ωB97M-V single point of a molecule in the DFT code, with a search for lower electronic states (10 atoms): 156 s on 8 vCPUs (Intel Xeon).", "rev-vdW-DF2 single point, with a search for lower electronic states, 3 runs (101 to 132 atoms): 30 to 82 s each on 16 vCPUs (AMD EPYC, Intel Xeon).", "optB88-vdW single point, with a search for lower electronic states, 3 runs (101 to 132 atoms): 29 to 159 s each on 16 vCPUs (AMD EPYC, Intel Xeon).", "HSE06-D3(BJ) single point, with a search for lower electronic states (101 atoms): 13 s on one H200.", "ωB97M-V single point, with a search for lower electronic states (101 atoms): 31 s on one H200.", "rev-vdW-DF2 single points on 5 structures in the DFT code, with a search for lower electronic states (132 atoms): 181 s on 16 vCPUs (AMD EPYC).", "optB88-vdW single points on 5 structures in the DFT code, with a search for lower electronic states (132 atoms): 239 s on 16 vCPUs (AMD EPYC).", "HSE06-D3(BJ) single points on 5 structures in the DFT code, with a search for lower electronic states (132 atoms): 76 s on one H100.", "ωB97M-V single points on 5 structures in the DFT code, with a search for lower electronic states (132 atoms): 148 s on one H100.", "rev-vdW-DF2 single points on 3 structures in the DFT code, with a search for lower electronic states (132 atoms): 140 s on 16 vCPUs (AMD EPYC).", "optB88-vdW single points on 3 structures in the DFT code, with a search for lower electronic states (132 atoms): 401 s on 16 vCPUs (AMD EPYC).", "HSE06-D3(BJ) single points on 3 structures in the DFT code, with a search for lower electronic states (132 atoms): 660 s on 16 vCPUs (AMD EPYC).", "ωB97M-V single points on 3 structures in the DFT code, with a search for lower electronic states (132 atoms): 1,908 s on 16 vCPUs (AMD EPYC).", "r²SCAN+rVV10 force constants by finite differences in the DFT code, 38 runs (31 to 132 atoms): 56 to 2,574 s each on 16 vCPUs (AMD EPYC, Intel Xeon).", "HSE06-D3(BJ) single point, with a search for lower electronic states, 2 runs (132 atoms): 197 to 206 s each on 16 vCPUs (AMD EPYC).", "ωB97M-V single point, with a search for lower electronic states, 2 runs (132 atoms): 491 to 1,057 s each on 16 vCPUs (AMD EPYC, Intel Xeon).", "r²SCAN+rVV10 force constants by finite differences in the DFT code (10 atoms): 293 s on 8 vCPUs (Intel Xeon).", "r²SCAN+rVV10 search for saddles and their ends in the DFT code, with the learned potential PET-MAD choosing the steps (132 atoms): 728 s on 16 vCPUs (AMD EPYC)."]}